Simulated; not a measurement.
{"title": "Cl₂ splitting its Cl–Cl bond, from starts over InCl₂ and P, on bare InP(110) (after 2 Cl₂)", "sort": "a cation's further halogenation", "process": "chemical etching, by neutral molecules or atoms in a vacuum, with no ions, light or solvent", "equation": "*InCl₂ + Cl₂(g) → *InCl₂–Cl + Cl (on 1 P), where Cl65 is shared with In51", "notation": "A star marks an atom that is bound to the rest of the solid, a dot a dangling bond, and (g) one molecule or atom in the gas. A cation is written with every halogen that touches it, shared ones included, and without its other anions, so that isn't its valence.", "surface": "bare InP(110). The surface had already been through *In + *P + Cl₂(g) → *In–Cl + *P–Cl. Then came *InCl + *P + Cl₂(g) → *InCl–Cl + *P–Cl. Each earlier step gave the lowest such product that a search found, whatever its barrier. A freer search of one of those steps ended with another bond broken, and the search for this step didn't start from that form, whatever its energy.", "molecules": ["Cl₂, chlorine"], "series": [{"series": "A molecule parts over two of the surface's atoms (the etchant: Cl₂; the proton's relay: none; the earlier steps: 2 × Cl₂ on one cation; the atoms to which its halves are drawn: a cation and P)", "what_changes": "the surface and its site", "here": "bare InP(110); In and P"}, {"series": "A molecule parts over two of the surface's atoms (the etchant: Cl₂; the proton's relay: none; the surface: bare InP(110); the atoms to which its halves are drawn: In and P; the earlier steps' gas: Cl₂)", "what_changes": "the number of earlier steps on that atom", "here": "2"}, {"series": "A molecule parts over two of the surface's atoms (the etchant: X₂; the proton's relay: none; the surface: bare InP(110); the earlier steps: 2 × X₂ on one In; the atoms to which its halves are drawn: In and P)", "what_changes": "the halogen X", "here": "Cl"}], "method": {"slab": "The slab was cut from the bulk crystal, with 5 atomic layers and a bare, relaxed back. The lowest 2 are held. For this record DFT relaxed all but the 24 held atoms of the slab's 64 (In₃₀P₃₀Cl₄), in a periodic cell of 12.49 by 11.77 Å at 90° (1.47 nm²) that is 30 Å high.", "dft": "Plane-wave PAW DFT, with a cutoff of 510 eV (around which the plane waves fade out), a 2×2 mesh of k-points shifted from Γ by 0.5 and 0.5 of a step, Gaussian smearing of 0.01 eV and a dipole correction. Each gas is one molecule in a box, at the same cutoff. Structures were converged on r²SCAN+rVV10's own forces, to 0.03 eV/Å unless a doubt says otherwise, by our optimiser, in which a learned potential only chooses the next point. Each energy is then a single point with a search for lower electronic states, magnetic ones included. The values in HSE06-D3(BJ), rev-vdW-DF2, RPBE and ωB97M-V are such single points on r²SCAN+rVV10's structures, and not those methods' own minima or saddles. RPBE has no dispersion term, so can put a state that dispersion binds, as it does a large adsorbed molecule, far too high.", "search": "Paths were searched with the potential PET-MAD (PET-MAD-S 1.6, learned from r²SCAN without spin), with D3(BJ) added. From 3 choices of reacting atoms it relaxed 102 poses with the bonds half made, tried to climb from 9 of them to saddles, and drove the bonds from 10 other starts, and found 12 paths, repeats included. 4 of the lowest paths were then tried in DFT. The record gives one that runs downhill from the gas if there is one, and otherwise the lowest, preferring those without side reactions. Each saddle has a negative curvature in DFT, and was followed down on both sides. A lower path, or another reaction altogether, may exist. Any barrier between the gas and the path's start wasn't searched for in DFT. Beside those counts, a second search from 27 new starts, with another learned potential, offered DFT no further path.", "zero_point_terms": "They are harmonic, from the vibrations of 11 atoms at and around the reacting bonds, with all the others held.", "warnings": "The optimiser's points go through the program's interface for dynamics, which can warn of a trajectory's energy whenever the search jumps to an unrelated structure. A real change of electronic state at a given structure shows against its single point, and is then listed as a doubt."}, "known_errors": ["This sort of step hasn't been checked against measurements. Where 17 saddles from the same search were set against experiments, mostly for small molecules on silicon and metals, r²SCAN+rVV10's energy from the gas was off by 0.38 eV on average (70% of their mean size), and too low in 16.", "In a random 44 steps with a whole barrier, a harder search from another seed moved that by a mean 0.04 eV (3%), and lowered no highest saddle by over 0.05 eV, but in two it found only a barrier 0.3 or 0.5 eV (5 or 48%) higher. Of eight with a partial or stray path, it lowered one by 1.05 eV (75% of those barriers' mean). Of 11 with no barrier, it gave a saddle in one. ", "Energies are electronic ones, extrapolated to no smearing, with no zero-point, thermal or entropy terms and no spin–orbit coupling. They hold for this slab and coverage, and the slab's size wasn't varied for this case.", "A surface that earlier steps prepared may not be in its lowest form. "], "doubts": ["In this step both of the molecule's halves form new bonds. A step in which one atom is taken and the rest escapes as a radical wasn't searched, and may be easier.", "Some of these results are doubtful; see the notes after them."], "reacting_bonds": {"mechanism_searched": "The molecule's Cl goes to In. Its other Cl is drawn towards P, but may end elsewhere.", "site_and_mechanism": "over two atoms that aren't bonded", "bonds_to_form": ["In49–Cl65"], "bonds_to_break": ["Cl65–Cl66"], "pairs_that_the_search_drew_together": ["P43–Cl66"]}, "outcome": "One saddle was found on the path. On its path the gas has already split at other atoms by the path's start, at -3.53 eV in r²SCAN+rVV10, and the way on to the named cation is uphill.", "values": [{"quantity": "barrier, for a later part of the step", "definition": "The energy of the saddle less that of the path's start.", "eV": {"r²SCAN+rVV10": 0.95, "HSE06-D3(BJ)": 0.98, "rev-vdW-DF2": 0.81, "RPBE": 0.65, "ωB97M-V": 0.97}, "agreement": "The slab's 4 methods with dispersion span 0.17 eV, or 18% of r²SCAN+rVV10's value.", "zero_point_term_to_add_eV": {"r²SCAN+rVV10": -0.01}}, {"quantity": "saddle's energy from the gas, for a later part of the step", "definition": "The energy of the saddle less that of the reactants apart. It's negative where the saddle lies below the gas's level.", "eV": {"r²SCAN+rVV10": -2.58, "HSE06-D3(BJ)": -2.56, "rev-vdW-DF2": -2.41, "RPBE": -1.93, "ωB97M-V": -2.58}, "agreement": "The slab's 4 methods with dispersion agree on the sign, and span 0.17 eV, or 7% of r²SCAN+rVV10's value. RPBE, without dispersion, has the same sign as r²SCAN+rVV10.", "zero_point_term_to_add_eV": {"r²SCAN+rVV10": 0.02}}, {"quantity": "reverse barrier, for a part of the step", "definition": "The energy of the saddle less that of the path's end.", "eV": {"r²SCAN+rVV10": 0.17, "HSE06-D3(BJ)": 0.15, "rev-vdW-DF2": 0.15, "RPBE": 0.21, "ωB97M-V": 0.22}, "agreement": "The slab's 4 methods with dispersion span 0.07 eV, or 41% of r²SCAN+rVV10's value.", "zero_point_term_to_add_eV": {"r²SCAN+rVV10": 0.0}}, {"quantity": "reaction energy", "definition": "The energy of the path's end less that of the reactants apart. It's negative where the step releases energy. The product is the minimum in which this path ends, and may not be the lowest.", "eV": {"r²SCAN+rVV10": -2.75, "HSE06-D3(BJ)": -2.71, "rev-vdW-DF2": -2.56, "RPBE": -2.14, "ωB97M-V": -2.8}, "agreement": "The slab's 4 methods with dispersion agree on the sign, and span 0.24 eV, or 9% of r²SCAN+rVV10's value. RPBE, without dispersion, has the same sign as r²SCAN+rVV10.", "zero_point_term_to_add_eV": {"r²SCAN+rVV10": 0.03}}], "rate_constants": {"about": "log₁₀ of rates in s⁻¹ over one saddle at one site, by harmonic transition-state theory. Each takes its method's energies, and r²SCAN+rVV10's quantum vibrations of the atoms that the zero-point terms cover, with those under 50 cm⁻¹ raised to that. The spread is that of the methods with dispersion. It isn't the whole error, since tunnelling, other paths, anharmonic motion and the other atoms' entropy are left out. None is given where a barrier is too low for the theory, or from a molecule that the method binds by under 3kT. They haven't been checked against measurements, and aren't rates of growth or etching.", "tables": [{"of": "From the path's start over the saddle. The molecule can desorb instead, so this doesn't rank gases by how readily they react. That saddle is only a later part's, and an earlier one may lie higher.", "rates": [{"celsius": 25, "log10_per_second": {"r²SCAN+rVV10": -3.8, "HSE06-D3(BJ)": -4.2, "rev-vdW-DF2": -1.3, "RPBE": 1.4, "ωB97M-V": -4.0}, "spread_in_decades": 2.9}, {"celsius": 250, "log10_per_second": {"r²SCAN+rVV10": 3.1, "HSE06-D3(BJ)": 2.9, "rev-vdW-DF2": 4.6, "RPBE": 6.1, "ωB97M-V": 3.0}, "spread_in_decades": 1.7}, {"celsius": 600, "log10_per_second": {"r²SCAN+rVV10": 6.8, "HSE06-D3(BJ)": 6.7, "rev-vdW-DF2": 7.7, "RPBE": 8.6, "ωB97M-V": 6.8}, "spread_in_decades": 1.0}]}, {"of": "Backwards from the path's end over the saddle. That saddle is only a later part's, and an earlier one may lie higher.", "rates": [{"celsius": 25, "log10_per_second": {"r²SCAN+rVV10": 9.8, "HSE06-D3(BJ)": 10.1, "rev-vdW-DF2": 10.2, "RPBE": 9.1, "ωB97M-V": 9.0}, "spread_in_decades": 1.2}, {"celsius": 250, "log10_per_second": {"r²SCAN+rVV10": 11.0, "HSE06-D3(BJ)": 11.2, "rev-vdW-DF2": 11.2, "RPBE": 10.6, "ωB97M-V": 10.6}, "spread_in_decades": 0.6}, {"celsius": 600, "log10_per_second": {"r²SCAN+rVV10": 11.7, "HSE06-D3(BJ)": 11.8, "rev-vdW-DF2": 11.8, "RPBE": 11.4, "ωB97M-V": 11.4}, "spread_in_decades": 0.4}]}]}, "notes": ["A separate search over sites and conformers found no product of this equation alone that lies more than 0.05 eV below this path's.", "In the potential, 2 of the 12 paths that were found reached the product with no saddle."], "states": {"about": "All of these are r²SCAN+rVV10's, unless a key names another method. An atom's number is its place in the cell, and a bonded neighbour is any atom within about 1.3 times the sum of the covalent radii, which at a saddle can be a mere contact. Energies count from the surface before the step, with any arriving gas far away. An imaginary wavenumber is from DFT's curvature along a direction that the optimiser's model gave, so its size is a lower limit. A slab's gap and edges are those of the whole thin slab at its k-points, surface states and underside included, so they aren't the material's own. Those points omit Γ, so they can overstate even the slab's gap, and serve only to compare states. Where a molecule has no bound empty level, its LUMO is a state of its box. The dipole is the whole cell's, and is positive where its positive end is on top.", "in_order": [{"state": "the surface before the step", "is": "a minimum", "bonded_neighbours_Å": {"P43": "In28 2.52, In39 2.55, In37 2.55", "In49": "Cl61 2.33, Cl63 2.55, P59 2.57, P55 2.57"}, "bader_charges_e": {"P43": -0.89, "In49": 1.33}, "gap_eV": {"r²SCAN+rVV10": 1.84, "HSE06-D3(BJ)": 2.24}, "band_edges_from_the_vacuum_eV": {"r²SCAN+rVV10": {"highest_filled": -6.15, "lowest_empty": -4.32}, "HSE06-D3(BJ)": {"highest_filled": -6.38, "lowest_empty": -4.15}}, "dipole_e_Å": -0.39}, {"state": "the arriving gas", "is": "a molecule of Cl₂", "lengths_Å": {"Cl65–Cl66": 1.99}, "bonded_neighbours_Å": {"Cl65": "Cl66 1.99", "Cl66": "Cl65 1.99"}, "bader_charges_e": {"Cl65": 0.0, "Cl66": 0.0}, "homo_lumo_gap_eV": {"r²SCAN+rVV10": 3.47, "HSE06-D3(BJ)": 4.75}}, {"state": "the path's start", "is": "a minimum", "energy_eV": -3.53, "lengths_Å": {"In49–Cl65": 5.32, "Cl65–Cl66": 4.83, "P43–Cl66": 2.1}, "bonded_neighbours_Å": {"P43": "Cl66 2.10, In28 2.57, In37 2.58, In39 2.59", "In49": "Cl61 2.33, Cl63 2.50, P55 2.58, P59 2.62", "Cl65": "In51 2.36", "Cl66": "P43 2.10"}, "bader_charges_e": {"P43": -0.16, "In49": 1.34, "Cl65": -0.61, "Cl66": -0.6, "sum over the atoms from the gas": -1.21}, "gap_eV": {"r²SCAN+rVV10": 1.78, "HSE06-D3(BJ)": 2.21}, "dipole_e_Å": -0.79, "other_bonds_since_the_reactants": "In51–Cl65 formed"}, {"state": "the saddle", "is": "a saddle", "energy_eV": -2.58, "lengths_Å": {"In49–Cl65": 3.13, "Cl65–Cl66": 4.42, "P43–Cl66": 2.1}, "angles_deg": {"Cl66–Cl65–In49": 43}, "imaginary_wavenumber_per_cm": 56, "bonded_neighbours_Å": {"P43": "Cl66 2.10, In28 2.55, In37 2.59, In39 2.59", "In49": "Cl61 2.33, Cl63 2.34, Cl66 3.04, P55 2.58", "Cl65": "In51 2.44", "Cl66": "P43 2.10, In49 3.04"}, "bader_charges_e": {"P43": -0.18, "In49": 1.46, "Cl65": -0.63, "Cl66": -0.61, "sum over the atoms from the gas": -1.25}, "gap_eV": {"r²SCAN+rVV10": 1.85, "HSE06-D3(BJ)": 2.26}, "dipole_e_Å": -0.85, "other_bonds_since_the_reactants": "In51–Cl65 formed, and In49–P59 and In50–Cl63 parted"}, {"state": "the path's end", "is": "a minimum", "energy_eV": -2.75, "lengths_Å": {"In49–Cl65": 2.55, "Cl65–Cl66": 4.62, "P43–Cl66": 2.09}, "bonded_neighbours_Å": {"P43": "Cl66 2.09, In28 2.55, In39 2.59, In37 2.59", "In49": "Cl63 2.33, Cl61 2.33, Cl65 2.55, P55 2.61", "Cl65": "In49 2.55, In51 2.56", "Cl66": "P43 2.09"}, "bader_charges_e": {"P43": -0.16, "In49": 1.51, "Cl65": -0.61, "Cl66": -0.59, "sum over the atoms from the gas": -1.2}, "gap_eV": {"r²SCAN+rVV10": 1.87, "HSE06-D3(BJ)": 2.28}, "dipole_e_Å": -0.81, "other_bonds_since_the_reactants": "In51–Cl65 formed, and In49–P59 and In50–Cl63 parted"}]}, "structures": {"about": "Positions in Å of the reacting groups and the atoms that hold them, with the vacuum along +z. The minima and saddles are r²SCAN+rVV10's. The slab is periodic in its plane, so two bonded atoms may be printed a cell apart.", "the path's start": "In28 4.17 11.80 10.38; In37 2.05 8.67 12.60; In39 6.34 8.69 12.62; P43 4.18 10.10 12.30; In49 4.20 13.82 15.91; In51 8.47 11.84 14.60; P55 6.47 13.64 14.72; P59 1.88 13.66 14.71; Cl61 4.02 12.68 17.94; Cl63 4.15 16.26 16.44; Cl65 8.25 10.42 16.47; Cl66 4.16 11.27 14.05", "the saddle": "In28 4.16 11.83 10.31; In37 2.01 8.74 12.59; In39 6.36 8.74 12.60; P43 4.19 10.09 12.18; In49 4.80 12.74 16.38; In51 8.44 11.98 14.58; P55 6.46 13.69 14.64; P59 2.14 13.57 14.83; Cl61 3.73 10.74 16.94; Cl63 4.53 14.42 17.98; Cl65 7.41 11.02 16.57; Cl66 4.16 11.61 13.63", "the path's end": "In28 4.15 11.82 10.33; In37 2.02 8.76 12.60; In39 6.33 8.75 12.60; P43 4.18 10.15 12.25; In49 5.76 12.24 16.83; In51 8.53 12.04 14.40; P55 6.49 13.63 14.75; P59 2.08 13.62 14.84; Cl61 4.00 10.72 17.03; Cl63 6.11 13.55 18.72; Cl65 7.81 10.76 16.50; Cl66 4.18 11.59 13.77"}, "notes_on_the_results": {"doubts": ["The search met a form of the surface 0.20 eV below the one that it began from, and energies count from the lower. A state that doesn't share that form may be too high by about as much.", "At the path's start Cl65–Cl66 parted already. No saddle was located for that, and one may lie higher.", "One of the potential's lowest adsorbed complexes reacted as DFT relaxed it, by this step or another, so there may be a way with no barrier."]}, "run_times": ["search for the lowest product with the learned potential PET-MAD and D3(BJ), 4 runs (62 to 66 atoms): 82 to 181 s each on 16 vCPUs (AMD EPYC, Intel Xeon).", "r²SCAN+rVV10 relaxation, with the learned potential PET-MAD choosing the steps, 11 runs (60 to 66 atoms): 28 to 592 s each on 16 vCPUs (AMD EPYC, Intel Xeon, Intel Xeon Platinum 8488C).", "r²SCAN+rVV10 single point, with a search for lower electronic states, 14 runs (60 to 66 atoms): 65 to 218 s each on 16 vCPUs (AMD EPYC, AMD EPYC 9755, Intel Xeon 6975P-C, Intel Xeon Platinum 8488C).", "r²SCAN+rVV10 relaxation of a molecule in the DFT code, with the learned potential PET-MAD choosing the steps (2 atoms): 10 s on 8 vCPUs (AMD EPYC).", "r²SCAN+rVV10 single point of a molecule in the DFT code, with a search for lower electronic states (2 atoms): 13 s on 8 vCPUs (AMD EPYC).", "relaxations with the learned potential PET-MAD and D3(BJ) (64 atoms): 75 s on 8 vCPUs (Intel Xeon).", "search for the step's paths with the learned potential PET-MAD and D3(BJ) (66 atoms): 912 s on 16 vCPUs (AMD EPYC).", "starts for a second search with the learned potential PET-MAD and D3(BJ) (66 atoms): 202 s on 8 vCPUs (AMD EPYC).", "searches for saddles and their ends with a learned potential, and not DFT (66 atoms): 82 s on one shared H100.", "r²SCAN+rVV10 search for saddles and their ends in the DFT code, with the learned potential PET-MAD choosing the steps, 3 runs (66 atoms): 579 to 6,104 s each on 16 vCPUs (AMD EPYC, Intel Xeon).", "rev-vdW-DF2 single point of a molecule in the DFT code, with a search for lower electronic states (2 atoms): 9 s on 8 vCPUs (AMD EPYC).", "RPBE single point of a molecule in the DFT code, with a search for lower electronic states (2 atoms): 5 s on 8 vCPUs (AMD EPYC).", "HSE06-D3(BJ) single point of a molecule in the DFT code, with a search for lower electronic states (2 atoms): 9 s on 8 vCPUs (AMD EPYC).", "ωB97M-V single point of a molecule in the DFT code, with a search for lower electronic states (2 atoms): 19 s on 8 vCPUs (AMD EPYC).", "rev-vdW-DF2 single point, with a search for lower electronic states (64 atoms): 69 s on 16 vCPUs (AMD EPYC).", "RPBE single point, with a search for lower electronic states (64 atoms): 79 s on 16 vCPUs (Intel Xeon 6975P-C).", "HSE06-D3(BJ) single point, with a search for lower electronic states (64 atoms): 23 s on one H100.", "ωB97M-V single point, with a search for lower electronic states (64 atoms): 65 s on one H100.", "rev-vdW-DF2 single points on 3 structures in the DFT code, with a search for lower electronic states (66 atoms): 400 s on 16 vCPUs (AMD EPYC 9755).", "RPBE single points on 3 structures in the DFT code, with a search for lower electronic states (66 atoms): 291 s on 16 vCPUs (Intel Xeon).", "HSE06-D3(BJ) single points on 3 structures in the DFT code, with a search for lower electronic states (66 atoms): 53 s on one H100.", "ωB97M-V single points on 3 structures in the DFT code, with a search for lower electronic states (66 atoms): 197 s on one H100.", "r²SCAN+rVV10 force constants by finite differences in the DFT code, 4 runs (64 to 66 atoms): 685 to 2,950 s each on 16 vCPUs (AMD EPYC, Intel Xeon Platinum 8488C).", "r²SCAN+rVV10 force constants by finite differences in the DFT code (2 atoms): 23 s on 8 vCPUs (AMD EPYC)."]}